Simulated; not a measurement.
{"formula": "MgCo2Ga2", "space_group": "P4/mbm", "property": "Bader charges", "method": {"name": "r²SCAN, with Bader's analysis of the density", "program": "our DFT code", "known_error": "In our tests on over 100 crystals, our DFT code's and VASP's mean charges of an element differed by 0.01 e in the median, and by about 0.3 e at most, in perchlorates, where our DFT code's match a calculation with all the electrons."}, "notes": ["A Bader charge is not an oxidation state: in a salt it's usually smaller, and in an alloy it also counts how the atoms share the space.", "Our own script averages the atoms' charges, and gives any maximum of the density on a bond between two like atoms of a non-metal or metalloid to those atoms.", "Electrons between the atoms, as in an electride, count as an atom's unless the density has a maximum there.", "The remaining notes are on the crystal's structure and ground state.", "r²SCAN puts the magnetic metals Cr, Fe and Co too low in energy beside many of their compounds, so one that has been made can seem unstable, most of all where that element is among its competing phases.", "r²SCAN can give a metal moments that are too large, or that the real one lacks, and can choose the wrong order."], "caution": "The crystal's structure or ground state is in some doubt; see the notes after the results.", "structure": {"cell": {"a": 6.974, "c": 2.787}, "sites": [["Mg", "2a", 0, 0, 0], ["Co", "4g", 0.1443, 0.6443, 0], ["Ga", "4h", 0.3478, 0.8478, 0.5]], "relaxed_in": "r²SCAN", "starting_structure": "a calculated one from the Alexandria database"}, "values": {"mean_charges_e": {"Mg": 1.55, "Co": -0.58, "Ga": -0.2}, "mean_basin_volumes_Å3": {"Mg": 6.0, "Co": 15.0, "Ga": 15.9}}, "ground_state": {"method": "r²SCAN", "program": "our DFT code", "energy_above_hull_meV_per_atom": 97, "magnetic_order": "antiferromagnetic"}, "notes_on_the_results": {"notes": ["The remaining notes are on the crystal's structure and ground state.", "Another structure of this formula, one from Alexandria in space group P4/mbm too but with its atoms arranged differently, lies 16 meV per atom below the crystal."]}, "run_times": {"this_property": ["Our DFT code, r²SCAN single point with Bader charges (10 atoms, 600 k-points, spin-polarised): 48 s on 16 vCPUs (AMD EPYC)."]}}